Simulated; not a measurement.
{"formula": "CoGa2GeO6", "space_group": "C2/c", "property": "band gap", "method": {"name": "HSE06, without phonons or spin–orbit coupling", "program": "dft", "known_error": "In our tests on 44 magnetic insulators of 3d metals, HSE06 missed the measured gap, mostly an edge of absorption, by 0.7 eV on average, and was usually too wide."}, "notes": ["Whether the gap is direct is judged in the zone of the magnetic cell, which is twice as large as the crystal's primitive cell and folds its bands.", "Excitations within a partly filled d shell can absorb light far below this gap.", "The remaining notes are on the crystal's structure and ground state.", "r²SCAN+U can choose the wrong magnetic order, or give one to a crystal that really has none."], "values": {"band_gap_eV": 2.68, "gap_type": "indirect, but nearly direct", "least_direct_gap_eV": 2.69, "sizes_of_the_largest_moments_within_atomic_spheres_μB": {"Co": 2.61}}, "structure": {"cell": {"a": 9.339, "b": 8.837, "c": 5.157, "beta": 97.81}, "sites": [["Co", "4e", 0, 0.0871, 0.25], ["Ga", "8f", 0.1865, 0.4028, 0.2951], ["Ge", "4e", 0, 0.7348, 0.25], ["O", "8f", 0.1044, 0.2555, 0.0805], ["O", "8f", 0.1147, 0.1035, 0.6321], ["O", "8f", 0.129, 0.4136, 0.63]], "relaxed_in": "r²SCAN+U (U = 2.3 eV on Co)", "starting_structure": "a calculated one from the Alexandria database"}, "ground_state": {"method": "r²SCAN+U", "program": "dft", "energy_above_hull_meV_per_atom": 35, "band_gap_eV": 1.83, "magnetic_order": "antiferromagnetic"}, "run_times": {"this_property": ["HSE06 single point with band energies (40 atoms, 16 k-points, bands at 4 k-points, spin-polarised): 64 s on 16 vCPUs (AMD EPYC)."]}}